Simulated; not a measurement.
{"step": "AlI3* → AlI2* + I*", "covered_by": "Al*, 24 in the cell, or 17.1 a nm²", "face": "Al₃Ti(110)", "about": "Part of a network of reactions for the thermal atomic layer deposition of Al3Ti on itself. The slab was cut from the crystal at rev-vdW-DF2's lattice (a = 3.833, c = 8.610 Å), and is 8.1 Å thick, with its lowest 57% of atoms held and Al outermost. In rev-vdW-DF2 it had the lowest surface energy of 23 endings of 9 low-index faces that aren't polar, each in its smallest cell, at chemical potentials midway between those of the film's equilibria with its two neighbouring solids. In rev-vdW-DF2's tests of this slab with Cl, CO and an adatom, a finer k-mesh than the energies' moved an energy of adsorption by up to 0.03 eV (1.9%), a wider cell (where the site was the same) by 0.007 eV (0.5%), and more held layers by 0.07 eV (4.5%), where the percentages are of those energies' mean size.", "method": "Plane-wave PAW DFT in our DFT code. rev-vdW-DF2 made the structures and vibrations, from starts that learned potentials proposed, and r²SCAN+rVV10, optB88-vdW and RPBE are single points on those structures. optB88-vdW is close kin to rev-vdW-DF2, so their agreement shows little. RPBE has no dispersion, so it binds large fragments too weakly, to the slab and to each other. A star marks what is adsorbed. Energies are electronic, with no zero-point energy unless they say so. PET-MAD ran with D3 dispersion. The slab is Al66Ti18, with its lowest 48 atoms held, in a cell of 1.40 nm² by 27.5 Å, with a dipole correction. Its k-mesh is 2×2 shifted for structures and 3×3 shifted for energies, which are extrapolated from a Gaussian smearing of 0.2 eV. Each energy had a search for lower electronic states. rev-vdW-DF2's also tested for a magnet, and the other methods have spin only where it found one. In a bond or a structure the slab's atoms are marked (s) and the layer's (l), and z is from the slab's highest atom under the layer alone. Atoms count as bonded within 1.22 times the sum of their covalent radii plus 0.1 Å, and hollows of different stacking aren't told apart. Wavenumbers are with the slab held still, so by the reduced mass the stretch of a bond to one of its atoms is too low, by up to about half where that atom is much the lighter. The layer is held still too, so the stretch of a heavy atom's bond to one of its light atoms can be several times too low. The layer serves as the surface. Its atoms stay near their places in the lowest arrangement found in which all touch the slab, and none of the slab's moves by over about 1.8 Å. Each energy is taken against that layer alone. Whatever the equation names is added to the whole layer. Whether such a layer would form, or last at a process's temperature, isn't tested here. Each reactant and product is at its lowest found, in a cell of its own with the whole layer.", "the_layer_alone_in_rev-vdW-DF2": {"copies_by_their_bonds": {"Al to 1 Al": 12, "Al to 5 Al": 6, "Al to 4 Al and 1 Ti": 6}, "contacts_of_bonding_length_between_copies": {"Al–Al": 72}}, "search": "The learned potential PET-MAD began 18 scans and 40 guesses with the bonds half made, and refined the lowest. DFT tried 3 of its lowest paths, and a lower one may exist. Moves between sites are taken to be faster than the step.", "known_errors": ["Against 15 barriers of small molecules on Ru, Rh, Ir and NiAl, derived from measurements (three are those of functionals that match molecular beams, one of them RPBE), the mean absolute error was 0.41 eV (46% of the mean size) in rev-vdW-DF2, 0.50 (55%) in r²SCAN+rVV10, 0.35 (39%) in optB88-vdW and 0.16 (18%) in RPBE. On average rev-vdW-DF2 put the 7 from the gas 0.56 eV (77%) too low, the 5 splittings on the surface 0.29 eV (31%) too low and the 3 recombinations 0.28 eV (22%) too high. In rev-vdW-DF2, 29 differences between them of over 0.2 eV (0.87 on average) were 58% off, and 86% had the right sign. So rev-vdW-DF2 missed our pass mark (0.2 eV and 25%, with differences under 50% off and 85% right in sign). RPBE met it. Trends between faces are barely tested. No measured case had a halogen, a precursor or a large ligand, or was on Mo or a silicide.", "In all 26 whole reactions that were checked against tabulated enthalpies (of metal halides, carbonyls and RuO₄), all four methods put the way from the gaseous precursor to the film too far uphill, by a mean 1.6 to 1.9 eV a molecule (47% to 57% of the mean size). Their spread doesn't show this error, and how it's shared among the steps is unknown.", "That check is of clean faces. Among spectators only two values were checked, water's binding among O on Ru and CO's barrier to burning among O on Rh (with 0.44 of a layer, against the measured 0.5), and the mean absolute error was 0.18 eV (20% of the mean size) in rev-vdW-DF2, 0.33 (37%) in r²SCAN+rVV10, 0.18 (21%) in optB88-vdW and 0.27 (30%) in RPBE. These are too few for a pass.", "A lower arrangement may exist. A fragment that is no step's reactant has seldom had such a start.", "Of 161 random states and tops on covered faces, a search twice as long from another seed found one lower by over 0.1 eV for 29 (18%), by 1.12 eV at most, and only a higher one for 25. It found one for 1 of the 2 that had none.", "In 14 random cases with no spin in the narrower cells, VASP's r²SCAN+rVV10 gave the saddles' heights over their two ends within 0.008 eV of this program's on average (1.0% of their mean size), and 0.04 eV at worst."], "outcome": "The top is a saddle that was converged on DFT's forces, with a negative curvature along its mode. DFT relaxations from its two sides gave the structures before and after it. Those could stop at 0.05 eV/Å, so either may be a shelf and no true minimum.", "top_above_the_reactants_eV": {"covered": {"rev-vdW-DF2": -0.02, "r²SCAN+rVV10": -0.06, "optB88-vdW": 0.1, "RPBE": 0.01, "range": "0.16 eV, of values near zero (0.16 eV without RPBE)"}, "clean": {"rev-vdW-DF2": 0.01, "r²SCAN+rVV10": 0.0, "optB88-vdW": 0.0, "RPBE": 0.0}}, "top_above_the_free_molecule_eV": {"covered": {"rev-vdW-DF2": -1.55, "r²SCAN+rVV10": -1.46, "optB88-vdW": -1.57, "RPBE": -0.54, "range": "1.03 eV, 80% of their mean size (0.11 eV without RPBE)", "signs": "agree"}, "clean": {"rev-vdW-DF2": -2.43, "r²SCAN+rVV10": -2.47, "optB88-vdW": -2.37, "RPBE": -1.35}}, "rise_of_the_top_from_the_clean_face_eV": {"rev-vdW-DF2": 0.88, "r²SCAN+rVV10": 1.01, "optB88-vdW": 0.8, "RPBE": 0.82, "range": "0.21 eV, 24% of their mean size (0.21 eV without RPBE)", "signs": "agree"}, "rates": {"about": "By transition-state theory, at kT/h over the highest in free energy of the top and the two sides, with no tunnelling, diffusion or count of equivalent paths. Where two fragments meet, a constant is per site, and is to be multiplied by both coverages. The adsorbate's atoms vibrate harmonically on a rigid slab, with imaginary modes and those under 50 cm⁻¹ raised to that, which understates the entropy of what is loosely bound. They leave out the layer's own vibrations and the entropy of its arrangements. The products apart have no energy here, so no rise to them is counted.", "°C": [200, 300, 400], "forward": {"rev-vdW-DF2_zero_point_change_to_the_top_eV": -0.02, "rev-vdW-DF2_prefactor_over_the_top_at_300_°C_per_s": "3.0e+12", "log10_rate_constant_per_s": {"rev-vdW-DF2": [12.8, 12.8, 12.8], "r²SCAN+rVV10": [13.0, 13.1, 13.0], "optB88-vdW": [11.6, 11.7, 11.9], "RPBE": [12.5, 12.5, 12.5], "range": [1.4, 1.4, 1.1], "range_without_RPBE": [1.4, 1.4, 1.1]}}, "from_the_gas": {"about": "Of an ideal gas that is trapped at every collision, and then either leaves or takes this step, on 15 sites a nm².", "collisions_per_site_and_s_at_10_Pa": [4000.0, 3600.0, 3400.0], "log10_chance_per_collision": {"rev-vdW-DF2": [0.0, 0.0, 0.0], "r²SCAN+rVV10": [0.0, 0.0, 0.0], "optB88-vdW": [0.0, 0.0, 0.0], "RPBE": [-0.1, -0.4, -0.8], "range": [0.1, 0.4, 0.8], "range_without_RPBE": [0.0, 0.0, 0.0]}}}, "in_rev-vdW-DF2": {"apart": {"AlI3*": "Al to 1 Al; I to 1 Al (×2)"}, "along_the_path": {"before": {"eV_against_the_top_on_the_structures_mesh": -0.01, "parting_Al1–I2_Å": 2.89, "bonded": "Al to 4 Al; I to 1 Al (×2)"}, "top": {"eV_against_the_top_on_the_structures_mesh": 0.0, "parting_Al1–I2_Å": 3.17, "bonded": "Al to 4 Al; I to 1 Al (×2)"}, "after": {"eV_against_the_top_on_the_structures_mesh": -0.17, "parting_Al1–I2_Å": 4.75, "bonded": "Al to 4 Al; I to 2 Al; I to 1 Al"}}, "at_the_top": {"bonds_to_the_slab_Å": {"Al1–Al(l)": [2.78, 2.79, 2.94, 3.17], "I2–Al(l)": [2.69], "I4–Al(l)": [2.84]}, "own_bonds_Å": {"Al1–I2": 3.17, "Al1–I3": 2.58, "Al1–I4": 2.71}, "bader_charge_e": -1.09, "bader_charges_e": {"Al1": 0.96, "I2": -0.67, "I3": -0.68, "I4": -0.7}, "work_function_eV": {"the_layer_alone": 4.32, "with_it": 4.79}, "wavenumbers_cm-1": "18i 19 21 33 35 46 63 79 88 119 244 295", "structure_Å": "Al1 0.00 0.00 4.45; I2 -1.26 2.68 5.59; I3 2.06 -0.23 5.99; I4 -2.00 -1.36 5.68; Al(l) -1.86 2.14 3.02; Al(l) 0.86 -2.28 2.81; Al(l) 0.97 2.03 2.79; Al(l) -0.50 -0.09 1.72; Al(l) -1.88 -2.23 2.98"}}, "notes": ["Where a top lies below the reactants or the products, the barrier is only the rise to the higher of those."], "doubts": ["Some of these results are doubtful; see the notes after them."], "notes_on_the_results": {"doubts": ["AlI3* moves distant atoms of the slab or the layer by up to 0.57 Å, so its energy may include a change of the face itself.", "In rev-vdW-DF2 1 of 4 starts of AlI3* on the clean face didn't stay as they were. The lowest of those became AlI2* + I*, 0.07 eV below the given state, which may be short-lived.", "On PET-MAD 12 of 112 starts of AlI3* on the clean face broke up, so it may split as it lands. Its state is only the lowest that stayed whole."]}, "run_times": ["a search for a fragment's layers with the learned potential PET-MAD (114 atoms): 1,811 s on 16 vCPUs (AMD EPYC).", "anneals by molecular dynamics, and relaxations with a learned potential, and not DFT (108 atoms): 63 s on one shared H100.", "relaxations with a learned potential, and not DFT (108 atoms): 2 s on one shared H100.", "rev-vdW-DF2 relaxation of a slab in our DFT code, 4 runs (108 atoms): 74 to 128 s each on 16 vCPUs (AMD EPYC, Intel Xeon).", "rev-vdW-DF2 single point on a slab in our DFT code, with a search for lower electronic states, 4 runs (108 to 112 atoms): 50 to 535 s each on 16 vCPUs (AMD EPYC, Intel Xeon).", "a search for a fragment's poses with the learned potential PET-MAD (112 atoms): 803 s on 16 vCPUs (Intel Xeon).", "a search for a step's saddles with the learned potential PET-MAD (112 atoms): 785 s on 16 vCPUs (AMD EPYC).", "rev-vdW-DF2 search for a saddle and its ends in our DFT code, with the learned potential PET-MAD choosing the steps (112 atoms): 1,063 s on 16 vCPUs (Intel Xeon).", "r²SCAN+rVV10 single point on a slab in our DFT code, with a search for lower electronic states, 2 runs (108 to 112 atoms): 112 to 443 s each on 16 vCPUs (AMD EPYC, Intel Xeon).", "optB88-vdW single point on a slab in our DFT code, with a search for lower electronic states, 2 runs (108 to 112 atoms): 67 to 351 s each on 16 vCPUs (Intel Xeon).", "RPBE single point on a slab in our DFT code, with a search for lower electronic states, 2 runs (108 to 112 atoms): 28 to 121 s each on 16 vCPUs (AMD EPYC, Intel Xeon).", "rev-vdW-DF2 force constants of an adsorbate by finite differences in our DFT code (112 atoms): 479 s on 16 vCPUs (Intel Xeon)."]}